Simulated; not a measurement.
{"material": "amorphous SiO₂/largely crystalline HfO₂ with an oxide layer of 50% Dy and 50% Sr", "family": "dipole layers between amorphous silica and largely crystalline hafnia", "design": {"dopant": "Dy", "codopant": "Sr", "share": 50}, "added_cations_1e14_per_cm2": {"Dy": 3.63, "Sr": 3.63}, "method": "Learned potentials made this structure. NEP89 quenched the two films, and PET-MAD relaxed them, and then, with every mass set to 25 u, melted the middle of the stack at 5000 K, held it at 3200 K for 4.5 ps, cooled it to 1400 K in 9 ps and then to 100 K, and relaxed it. r²SCAN in our DFT code at 500 eV (PAW, Γ point, dipole correction) then relaxed it for up to 12 steps, towards 0.12 eV/Å. Atoms tagged 0 stayed where the potentials put them, and those tagged 2 moved as one body. The undoped stacks' and crystalline oxides' values were calculated beforehand in our DFT code, with the same PAW files. A threshold shift is the vacuum step of a blank, which is the same stack with a layer of HfO₂, less this stack's. The learned potential is poor for open 4f shells, so it melted Y in place of Dy, and only the DFT relaxation tells the two apart. There Dy is trivalent, with its 4f electrons held in the core, so their levels are left out of the gap.", "check_against_measurements": "This method missed its check: for six elements, differences between mean shifts were 0.32 V off, where 0.25 was allowed and predicting no change gives 0.44. That supports a large change's direction, and not its size. The other quantities are unchecked. Measured with Dy alone, in other stacks: about −0.25 V from a 1 nm cap, of which an unknown share reached the interface (Van Elshocht et al., Journal of Vacuum Science and Technology B 27, 209, 2009). Measured with Sr alone, in other stacks: the most negative of five caps of unknown dose (Kirsch et al., Applied Physics Letters, 2008), whose shifts were 0.25 to 0.6 V in size (Sivasubramani et al., VLSI Symposium 2007).", "limits": "There is no silicon channel, gate metal or fixed charge, and the layer was put at the interface by hand. The potentials have no explicit long-range electrostatics. PET-MAD's energies favour large dipoles more than r²SCAN's do, so it probably exaggerates differences between layers. The slab's free faces can set its gap. The melt's height is fixed by an assumed volume for each oxide, which the added thickness mostly repeats.", "note": "This is one small glass. Its step scatters from glass to glass by 0.6 to 1.2 V, depending on the layer, so only the mean of many is a prediction. A state's shares are as our DFT code divides it among the atoms, and another division would give other shares.", "caution": "Some of these results are doubtful; see the notes after them.", "zero_of_the_shifts": "The blank only adds HfO₂ to HfO₂, which should shift nothing, yet its vacuum step lies 0.26 ± 0.05 V from that of the stack with no layer, for an unknown cause. So the zero of these shifts is unsure by about that much, and those from the blank were mostly more negative than the measured ones.", "threshold_shift_of_all_cells_V": {"mean": -0.905, "standard_error": 0.085, "cells": 127, "mean_from_the_stack_with_no_layer": -0.65}, "r2SCAN": {"vacuum_step_hafnia_less_silica_eV": -1.158, "slab_gap_eV": 3.961, "highest_filled_state_shares": {"Si": 0.05, "O": 0.94, "Hf": 0.0, "Dy": 0.0, "Sr": 0.01}, "lowest_empty_state_shares": {"Si": 0.0, "O": 0.38, "Hf": 0.62, "Dy": 0.0, "Sr": 0.0}, "threshold_shift_V": -0.683, "largest_force_left_eV_per_angstrom": 0.281, "dopants": {"Dy": {"effective_coordination_number": 5.54, "oxygen_bond_angstrom": 2.273, "share_of_its_oxygens_on_Si": 0.53, "share_of_its_oxygens_on_Hf": 0.53}, "Sr": {"effective_coordination_number": 5.67, "oxygen_bond_angstrom": 2.528, "share_of_its_oxygens_on_Si": 0.63, "share_of_its_oxygens_on_Hf": 0.47}}, "Si_O_Si_bridges": 40, "oxygens_on_one_Si": 16, "O_O_bonds": 0}, "structure_from_the_learned_potentials": {"cell_angstrom": [10.5, 10.5, 29.0], "elements": "Si O O O O Si Si O O O Si O Si O O Si Si O Si Si O O O O O O O Si O O Si O O O O O O O Si O Si Si O O Si O Si O O O O Si O O O O Si O O O Si O O Si O O Si O O Si Si Si O O O O Hf O O Hf Hf O O O O O Hf O O O O O Hf O O O Hf O O O O O O Hf O O Hf Hf Hf O O O O O Hf O O Hf Hf Hf O O Hf O O Hf O O O O Hf Hf O O Hf O Hf O Hf Hf O Hf Hf O Dy Dy Sr O Sr Dy Sr O O O O Dy O O O Sr O O", "tags": "111110100100100011010101010011010011110010011010100100100001111001011011112111211211121112121122212211112122121221111112222221212122112222122222111111111111111111", "positions_angstrom": [[0.802, 4.836, 14.129], [5.255, 3.825, 11.372], [9.918, 9.535, 11.827], [6.276, 5.973, 10.265], [9.22, 1.039, 14.044], [1.683, 9.349, 5.853], [9.155, 6.869, 9.526], [3.358, 4.165, 8.448], [4.925, 0.256, 5.61], [8.421, 8.185, 10.166], [9.61, 0.079, 6.037], [5.833, 0.377, 8.077], [4.454, 2.356, 11.281], [0.012, 7.313, 8.729], [5.95, 8.423, 5.281], [5.747, 9.278, 8.347], [8.877, 2.634, 9.76], [5.922, 4.824, 15.6], [7.364, 8.308, 6.125], [5.98, 0.142, 12.56], [2.105, 6.207, 7.696], [9.457, 6.0, 10.889], [8.967, 1.576, 5.859], [0.921, 3.213, 14.184], [4.511, 8.769, 7.402], [5.499, 8.584, 9.816], [7.072, 8.589, 7.708], [4.584, 9.181, 5.807], [3.502, 2.491, 12.574], [5.493, 1.117, 11.344], [1.116, 0.447, 8.158], [7.384, 5.16, 12.405], [8.209, 4.13, 6.549], [3.106, 8.949, 5.13], [8.641, 7.546, 12.784], [7.614, 3.474, 10.415], [6.55, 1.1, 13.73], [0.969, 1.116, 12.053], [8.014, 2.541, 6.781], [8.266, 6.064, 8.449], [5.041, 7.076, 10.385], [0.682, 6.831, 7.324], [0.907, 7.991, 6.246], [9.174, 1.208, 10.581], [5.239, 6.04, 16.41], [1.533, 2.036, 8.143], [7.769, 0.892, 14.783], [8.243, 2.182, 8.353], [1.788, 5.46, 10.306], [2.145, 10.183, 7.164], [6.48, 2.259, 6.373], [0.005, 0.389, 11.014], [10.131, 0.107, 7.594], [10.202, 5.732, 6.668], [4.71, 9.883, 13.187], [7.892, 6.78, 5.956], [8.597, 5.654, 6.9], [3.987, 2.076, 7.183], [8.492, 9.428, 5.717], [7.749, 2.132, 15.847], [8.817, 5.946, 12.396], [3.892, 6.56, 9.386], [10.184, 3.476, 9.741], [5.31, 1.259, 6.814], [0.48, 10.253, 5.159], [3.535, 2.158, 9.926], [3.064, 2.584, 8.381], [0.966, 10.453, 9.726], [3.679, 5.656, 16.852], [2.675, 5.5, 9.016], [6.668, 4.591, 11.02], [8.458, 8.77, 11.672], [4.457, 7.081, 11.902], [6.037, 6.049, 17.847], [1.934, 9.378, 22.057], [0.895, 0.62, 15.457], [0.345, 9.53, 18.324], [4.874, 8.4, 18.816], [8.932, 9.378, 22.055], [3.884, 8.702, 14.622], [1.735, 6.867, 19.795], [3.684, 9.052, 23.869], [3.546, 0.199, 20.174], [0.29, 8.373, 16.511], [10.469, 7.928, 19.543], [1.93, 1.406, 21.855], [3.522, 4.257, 18.518], [7.185, 0.368, 20.221], [3.677, 5.77, 19.988], [5.433, 4.126, 22.055], [5.22, 3.376, 18.136], [8.934, 4.13, 22.059], [5.723, 6.876, 19.69], [9.471, 2.811, 17.7], [3.683, 1.359, 23.81], [0.182, 6.611, 23.82], [3.685, 10.491, 22.339], [7.37, 2.704, 19.316], [7.184, 6.61, 23.815], [1.934, 4.13, 22.054], [9.166, 0.051, 18.116], [9.005, 5.355, 18.184], [3.646, 2.814, 20.025], [5.555, 1.815, 19.674], [0.186, 3.8, 23.868], [7.449, 7.926, 19.421], [5.433, 7.906, 23.445], [0.182, 10.493, 22.34], [8.829, 6.583, 19.749], [7.182, 3.8, 23.87], [0.654, 5.375, 15.654], [0.182, 9.054, 23.868], [8.931, 1.406, 21.858], [1.893, 3.101, 18.158], [3.704, 9.872, 18.224], [0.106, 2.709, 20.058], [1.856, 0.354, 18.17], [0.117, 4.113, 18.642], [8.903, 1.407, 19.651], [8.932, 7.906, 23.446], [8.934, 6.657, 21.861], [3.685, 6.61, 23.817], [5.433, 2.654, 23.445], [5.431, 1.405, 21.859], [0.183, 1.36, 23.812], [1.93, 1.633, 19.781], [7.181, 9.051, 23.87], [2.025, 9.359, 13.648], [5.431, 6.653, 21.862], [2.655, 7.163, 14.881], [8.933, 2.655, 23.444], [1.932, 7.907, 23.449], [2.239, 8.176, 18.315], [7.173, 5.482, 20.289], [0.184, 5.245, 22.346], [5.434, 9.376, 22.053], [3.684, 5.244, 22.344], [7.184, 1.359, 23.816], [1.718, 6.861, 16.533], [7.184, 5.242, 22.343], [1.932, 6.657, 21.864], [1.933, 2.655, 23.441], [7.184, 10.493, 22.342], [3.683, 3.801, 23.869], [7.253, 3.839, 17.366], [2.27, 1.012, 13.763], [2.015, 7.388, 11.787], [0.196, 5.477, 20.282], [7.008, 9.487, 17.625], [10.106, 2.263, 15.673], [4.445, 5.081, 13.532], [3.706, 9.812, 16.165], [1.96, 5.339, 13.142], [5.25, 7.409, 15.519], [7.935, 9.888, 15.387], [10.245, 9.564, 14.628], [7.183, 9.658, 12.04], [9.85, 5.206, 13.375], [0.256, 0.151, 20.196], [1.227, 3.507, 11.443], [1.581, 5.617, 18.239], [5.267, 0.629, 18.133]]}, "structure_after_r2SCAN": {"cell_angstrom": [10.5, 10.5, 29.0], "elements": "Si O O O O Si Si O O O Si O Si O O Si Si O Si Si O O O O O O O Si O O Si O O O O O O O Si O Si Si O O Si O Si O O O O Si O O O O Si O O O Si O O Si O O Si O O Si Si Si O O O O Hf O O Hf Hf O O O O O Hf O O O O O Hf O O O Hf O O O O O O Hf O O Hf Hf Hf O O O O O Hf O O Hf Hf Hf O O Hf O O Hf O O O O Hf Hf O O Hf O Hf O Hf Hf O Hf Hf O Dy Dy Sr O Sr Dy Sr O O O O Dy O O O Sr O O", "tags": "111110100100100011010101010011010011110010011010100100100001111001011011112111211211121112121122212211112122121221111112222221212122112222122222111111111111111111", "positions_angstrom": [[0.629, 5.005, 14.064], [5.158, 4.018, 11.305], [9.878, 9.568, 11.668], [6.259, 6.112, 10.296], [9.293, 1.035, 13.715], [1.683, 9.349, 5.853], [9.145, 6.897, 9.506], [3.358, 4.165, 8.448], [4.925, 0.256, 5.61], [8.381, 8.254, 10.0], [9.61, 0.079, 6.037], [5.833, 0.377, 8.077], [4.426, 2.52, 11.22], [0.012, 7.313, 8.729], [5.95, 8.423, 5.281], [5.747, 9.278, 8.347], [8.858, 2.782, 9.715], [6.293, 4.927, 15.158], [7.364, 8.308, 6.125], [6.001, 0.376, 12.273], [2.105, 6.207, 7.696], [9.472, 6.174, 10.952], [8.967, 1.576, 5.859], [0.442, 3.416, 14.022], [4.511, 8.769, 7.402], [5.462, 8.651, 9.82], [7.072, 8.589, 7.708], [4.584, 9.181, 5.807], [3.535, 2.543, 12.562], [5.617, 1.438, 11.127], [1.116, 0.447, 8.158], [7.407, 5.203, 12.366], [8.209, 4.13, 6.549], [3.106, 8.949, 5.13], [8.343, 7.765, 12.641], [7.531, 3.556, 10.351], [6.566, 1.165, 13.558], [1.068, 1.038, 12.075], [8.014, 2.541, 6.781], [8.266, 6.064, 8.449], [5.015, 7.179, 10.429], [0.682, 6.831, 7.324], [0.907, 7.991, 6.246], [9.35, 1.424, 10.58], [5.633, 6.186, 15.903], [1.533, 2.036, 8.143], [7.865, 0.903, 14.491], [8.243, 2.182, 8.353], [1.75, 5.336, 10.257], [2.145, 10.183, 7.164], [6.48, 2.259, 6.373], [0.075, 0.441, 10.993], [10.131, 0.107, 7.594], [10.202, 5.732, 6.668], [4.652, 10.131, 12.729], [7.892, 6.78, 5.956], [8.597, 5.654, 6.9], [3.987, 2.076, 7.183], [8.492, 9.428, 5.717], [7.9, 2.069, 15.63], [8.702, 6.176, 12.41], [3.808, 6.611, 9.525], [10.073, 3.745, 9.632], [5.31, 1.259, 6.814], [0.48, 10.253, 5.159], [3.47, 2.189, 9.931], [3.064, 2.584, 8.381], [0.997, 10.449, 9.709], [4.067, 5.78, 16.303], [2.675, 5.5, 9.016], [6.634, 4.69, 11.005], [8.373, 8.908, 11.464], [4.483, 7.313, 11.968], [6.41, 6.293, 17.333], [2.297, 9.693, 21.485], [1.055, 0.449, 15.165], [0.733, 9.848, 17.652], [5.225, 8.672, 18.186], [9.295, 9.693, 21.483], [4.189, 8.51, 13.913], [2.065, 7.233, 19.277], [4.047, 9.367, 23.297], [3.94, 0.498, 19.57], [0.513, 8.438, 16.042], [10.819, 8.272, 18.946], [2.292, 1.72, 21.283], [3.867, 4.537, 18.052], [7.556, 0.64, 19.613], [4.064, 6.09, 19.476], [5.796, 4.441, 21.483], [5.545, 3.624, 17.654], [9.297, 4.445, 21.486], [6.061, 7.169, 19.15], [9.692, 3.154, 17.291], [4.045, 1.674, 23.237], [0.545, 6.926, 23.248], [4.048, 10.806, 21.767], [7.654, 3.008, 18.887], [7.546, 6.925, 23.243], [2.297, 4.444, 21.482], [9.612, 0.48, 17.469], [9.349, 5.694, 17.64], [3.966, 3.113, 19.534], [5.83, 2.061, 19.109], [0.549, 4.115, 23.296], [7.774, 8.236, 18.962], [5.796, 8.22, 22.873], [0.545, 10.808, 21.768], [9.184, 6.913, 19.194], [7.545, 4.115, 23.298], [0.921, 5.49, 15.586], [0.545, 9.368, 23.296], [9.294, 1.721, 21.286], [2.25, 3.392, 17.599], [4.06, 10.119, 17.512], [0.479, 3.063, 19.475], [2.259, 0.66, 17.571], [0.485, 4.481, 18.026], [9.266, 1.795, 19.094], [9.295, 8.221, 22.874], [9.297, 6.972, 21.289], [4.047, 6.924, 23.245], [5.795, 2.969, 22.873], [5.794, 1.72, 21.287], [0.546, 1.674, 23.24], [2.275, 1.916, 19.204], [7.544, 9.366, 23.298], [2.088, 9.168, 13.212], [5.794, 6.968, 21.29], [2.937, 7.061, 14.37], [9.296, 2.969, 22.872], [2.295, 8.222, 22.877], [2.583, 8.489, 17.744], [7.533, 5.788, 19.719], [0.546, 5.56, 21.774], [5.797, 9.691, 21.481], [4.047, 5.558, 21.772], [7.547, 1.674, 23.244], [2.049, 7.111, 16.084], [7.546, 5.557, 21.771], [2.295, 6.972, 21.292], [2.296, 2.97, 22.869], [7.547, 10.808, 21.77], [4.046, 4.116, 23.297], [7.585, 4.121, 16.935], [2.621, 0.674, 13.629], [1.862, 7.315, 11.591], [0.551, 5.807, 19.705], [7.393, 9.87, 17.319], [10.188, 2.057, 15.494], [4.186, 4.896, 13.585], [3.874, 9.797, 15.452], [1.758, 5.316, 12.97], [5.579, 7.491, 14.942], [8.057, 9.869, 15.01], [10.302, 9.54, 14.176], [7.168, 9.912, 11.691], [9.733, 5.781, 13.573], [0.631, 0.468, 19.594], [1.059, 3.442, 11.447], [2.041, 5.934, 17.791], [5.553, 0.921, 17.487]]}, "notes_on_the_results": {"known_limit": "Where our DFT code holds a lanthanide's 4f shell in the core, it uses pslibrary's PAW files with an added f projector. That projector was set by agreement with VASP, so a repeat in VASP isn't wholly independent. "}, "run_times": ["melt and quench of 2 cells with the learned potential PET-MAD, 64 runs (162 atoms): 2,756 to 5,917 s each on 4 vCPUs (AMD EPYC, Intel Xeon).", "r²SCAN relaxation in our DFT code, 128 runs (162 atoms): 117 to 657 s each on 16 vCPUs (AMD EPYC, Intel Xeon).", "HSE06 single point in our DFT code, 3 runs (162 atoms): 577 to 1,061 s each on 16 vCPUs (AMD EPYC, Intel Xeon)."]}